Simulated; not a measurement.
{"formula": "Mn2FeSn", "space_group": "Imm2", "property": "Mössbauer parameters", "of": {"nucleus": "119Sn"}, "method": {"name": "r²SCAN", "program": "dft", "known_error": "In our tests its isomer shifts missed 27 measured ones by 0.12 mm/s on average, and its splittings were typically a quarter off, and too large for tin(II)."}, "notes": ["The parameters are for atoms at rest. Velocities are for the γ ray of 23.87 keV. The splitting has the sign of eQVzz, for the excited level's tabulated quadrupole moment Q of −132 mb (Stone, IAEA, INDC(NDS)-0833, 2021).", "The hyperfine field rests on the calculated magnetic order, leaves out its orbital and dipolar parts, and isn't given as a value. At Sb in Pd₂MnSb it was 15% too large (Phys. Rev. C 13, OSTI 7362589).", "The isomer shift is against CaSnO₃ or SnO₂, from the density at the nucleus by a straight line that is fitted to the measured shifts of 27 sites. How well it ranks similar crystals hasn't been tested.", "Spin–orbit coupling is left out, which can move the gradients at and beside Sn. In our tests it moved some heavy elements' by next to nothing, and Bi's in Bi₂Se₃ by over half.", "The gradients are those of the magnetic state, whose order, uneven filling of the orbitals or slight distortion can give a site a gradient or an asymmetry that the structure's symmetry forbids.", "The remaining notes are on the crystal's structure and ground state.", "r²SCAN puts the magnetic metals Cr, Fe and Co too low in energy beside many of their compounds, so one that has been made can seem unstable, most of all where that element is among its competing phases.", "r²SCAN can give a metal moments that are too large, or that the real one lacks, and can choose the wrong order.", "r²SCAN's large moments on Mn made several metals' volumes over 5% too large in our tests."], "structure": {"cell": {"a": 3.843, "b": 4.097, "c": 7.793}, "sites": [["Mn", "2a", 0, 0, 0], ["Mn", "2b", 0, 0.5, 0.2537], ["Fe", "2a", 0, 0, 0.5073], ["Sn", "2b", 0, 0.5, 0.7519]], "relaxed_in": "r²SCAN", "starting_structure": "a calculated one from the Alexandria database"}, "values": {"sites": {"Sn": {"isomer_shift_mm_per_s": 1.43, "quadrupole_splitting_mm_per_s": -0.21, "Vzz_1e21_V_per_m2": 2.53, "asymmetry": 0.11, "Vzz_axis": "along c", "contact_hyperfine_field_T": null}}}, "ground_state": {"method": "r²SCAN", "program": "dft", "energy_above_hull_meV_per_atom": 58, "magnetic_order": "antiferromagnetic"}, "notes_on_the_results": {"notes": ["At Sn the calculation gives a contact hyperfine field of size 1.0 T.", "By Löwdin's projections, Sn's valence shell holds 1.48 s and 3.57 p electrons, of which the p orbital along the axis of Vzz holds 1.19 electrons, and the two across it 1.19 each on average. These counts move charge from anions to cations, so they compare only between sites with like neighbours, and to about 0.03 electron. In our tests an imbalance of under 0.2 electron followed the gradient poorly. In a few test crystals an s electron was worth about +3.6 mm/s of shift, and a p electron −0.4.", "The remaining notes are on the crystal's structure and ground state.", "The crystal's relaxation began in space group F-43m with 4 atoms in the primitive cell, and didn't keep that symmetry."]}, "run_times": {"this_property": ["r²SCAN single point with electric field gradients, 2 runs (8 atoms, spin-polarised): 66 s (1,568 k-points) and 1.9 min (3,240 k-points) on 16 vCPUs (AMD EPYC).", "r²SCAN single point (8 atoms, 720 k-points, spin-polarised): 42 s on 16 vCPUs (AMD EPYC).", "Together these used 60 vCPU-minutes."]}}